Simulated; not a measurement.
{"material": "HfO2 with Ca on 6.25% of the cation sites and compensating vacancies on 3.12% of the O sites, as a (001) film at +2% biaxial strain", "series": ["HfO2 with n Ca on cation sites and n anion vacancies, in a cell of 32 formula units, as a (001) film at +2% strain: the number n changes", "Fluorite oxides with 2 Ca on cation sites and 2 anion vacancies, in a cell of 32 formula units, as a (001) film at +2% strain: the host changes", "HfO2 with 2 X on cation sites and 2 anion vacancies, in a cell of 32 formula units, as a (001) film at +2% strain: the element X changes", "HfO2 with 2 Ca on cation sites and 2 anion vacancies, in a cell of 32 formula units, as a (001) film: the strain changes"], "method": "Plane-wave PAW DFT in our DFT code, with static nuclei, in a neutral periodic cell of 32 formula units, Hf30Ca2O62. Structures were searched with the learned potential PET-MAD, which also proposed the steps, and relaxed on r²SCAN+rVV10's forces at the k-point (¼, ¼, ¼). Values in r²SCAN, PBEsol and LDA are each relaxed again in that functional, on its own lattice, and HSE06's are single points on the r²SCAN+rVV10 structures. Energies, gaps and charges are taken on four k-points that include Γ, after a search for lower electronic states, which also tries spin in the main method, and in the others if the gap is narrow. A gap is between the last filled and the first empty level there, a defect's included. The smooth cutoff is centred at 570 eV, or 510 eV in HSE06. The film is a bulk cell with no surfaces, whose plane is held at this strain from the same composition's stress-free polar phase (positive is tensile). It can stretch and shear out of that plane. The polar phase's long axis is a, its polar and spacer layers alternate along b, and its polar axis is c. Space groups are those of the pure oxides. Each phase was tested for a plateau by relaxing its atoms further, towards 0.001 eV/Å, and then its cell if they moved, and any fall of over 0.5 meV per formula unit was kept. The cations are in one fixed quasi-random arrangement. Coordinations are Hoppe's effective ones, with their weighted bond lengths. PET-MAD tried each compensating vacancy or guest anion on each site in turn, separately in each stress-free phase. With several such vacancies that reaches only a few of their arrangements, so a phase's lowest one may lie several to tens of meV per formula unit under the one that is given. The search for the tetragonal phase leans against forms in which Hf and Zr lose their eighth bond, and of two searches for a sevenfold phase, one that keeps it whole is preferred to one that half collapses. Each rival phase is clamped to the same plane, in the lowest of the orientations that fit it best. The polar phase has the film's named orientation, and is listed again in its own lowest one, which is the fair match for its rivals. Lattices are in the first one's axes. The orientations that are tried follow the pure phase's shape and symmetry, so with dopants or vacancies an untried one can lie lower. The other methods keep the main one's orientations, which needn't be their lowest, as the functionals differ in how far they favour a denser one. A phase that wasn't found may last in an orientation that fits less well. Two cells' levels are lined up by the mean electrostatic potential at their O atoms. There is no vibrational, surface or interface energy.", "known_errors": ["The checks against measurements give mean differences, for r²SCAN+rVV10 unless another method is named. Our marks were set beforehand. A value's is in brackets, and changes between compositions or stresses have to be within 50% of their size, with 80% going the right way.", "The polar phase's lattice constants, against measured ones of HfO2 with Ce, Y or Zr and of ZrO2: 0.6% off on 16 values (mark 1%). This met our marks.", "The HSE06 gap, against a film of Hf0.5Zr0.5O2: 6% too high on 1 value (mark 10%). This met our marks.", "The tetragonal phase's energy over the monoclinic's at 0 K, against the heats of that change in hot HfO2 and ZrO2: 28% too high on 2 values (mark 30%); the change is 98% off. This missed our marks.", "Whether the dopants with which one lab found a high remanent polarisation (Y, La, Sr, Ba, Nd, Sm and Er) favour polar over monoclinic HfO2, at 6.25%, more than those with a low one (Al, Ga, In, Mg, Co and Ni): 42 of 42 pairs go the right way. This met our marks. The order within either group wasn't tested.", "Which way HfO2's phases move with more Y, Sr, Ba, Mg or Ce, against experiment: 5 of 6 go the right way. This met our marks. The wrong one is Mg's.", "Other dopants weren't checked, nor the effects of vacancies or strain.", "VASP's r²SCAN+rVV10 differs by 6% on 23 energies (of 36 meV per formula unit on average).", "In undoped crystals, on 33 energies (of 47 meV per formula unit on average), the differences from the RPA are 6% for r²SCAN+rVV10, 33% for r²SCAN, 13% for PBEsol, 35% for LDA and 50% for HSE06.", "A doped cell's stress-free phases are searched twice, the second time harder. So a lower form may remain.", "Another quasi-random arrangement of the dopants changed 84 energies between phases by 24% on average, and 28 meV per formula unit at most."], "doubts": ["Some of these results are doubtful; see the notes after them."], "energy_over_the_polar_phase_meV_per_formula_unit": {"monoclinic (P2₁/c)": {"r²SCAN+rVV10": -58.1, "r²SCAN": -73.5, "PBEsol": -72.6, "LDA": -63.4, "HSE06": -75.1, "methods_agree_on_the_sign": "yes"}, "antipolar orthorhombic (Pbca)": {"r²SCAN+rVV10": -36.7, "r²SCAN": -30.2, "PBEsol": -32.4, "LDA": -36.7, "HSE06": -23.0, "methods_agree_on_the_sign": "yes"}, "tetragonal (P4₂/nmc)": {"r²SCAN+rVV10": 6.7, "r²SCAN": 6.3, "PBEsol": 5.7, "LDA": 5.1, "HSE06": 3.6, "methods_agree_on_the_sign": "yes"}, "best-oriented polar": {"r²SCAN+rVV10": -19.1, "r²SCAN": -18.4, "PBEsol": -17.6, "LDA": -18.2, "HSE06": -13.6, "methods_agree_on_the_sign": "yes"}}, "lowest_of_these": {"r²SCAN+rVV10": "monoclinic", "r²SCAN": "monoclinic", "PBEsol": "monoclinic", "LDA": "monoclinic", "HSE06": "monoclinic"}, "changes": {"from": "HfO2 with Ca on 6.25% of the cation sites and compensating vacancies on 3.12% of the O sites, as a (001) film at 0% biaxial strain", "the monoclinic (P2₁/c) phase's energy over that of the polar phase in the film's named orientation, in meV per formula unit": {"r²SCAN+rVV10": -41.4, "r²SCAN": -42.6, "PBEsol": -39.7, "LDA": -40.3, "HSE06": -37.7, "methods_agree_on_the_sign": "yes"}, "the antipolar orthorhombic (Pbca) phase's energy over that of the polar phase in the film's named orientation, in meV per formula unit": {"r²SCAN+rVV10": -17.6, "r²SCAN": -14.4, "PBEsol": -16.4, "LDA": -19.1, "HSE06": -7.7, "methods_agree_on_the_sign": "yes"}, "the tetragonal (P4₂/nmc) phase's energy over that of the polar phase in the film's named orientation, in meV per formula unit": {"r²SCAN+rVV10": 4.7, "r²SCAN": 1.6, "PBEsol": 4.0, "LDA": 8.2, "HSE06": 3.8, "methods_agree_on_the_sign": "too close to tell", "note": "In the other case the tetragonal cell has lost many of its eighth bonds."}, "the best-oriented polar phase's energy over that of the polar phase in the film's named orientation, in meV per formula unit": {"r²SCAN+rVV10": -19.1, "r²SCAN": -18.4, "PBEsol": -17.6, "LDA": -18.2, "HSE06": -13.6, "methods_agree_on_the_sign": "yes"}, "the polar phase's gap, in eV": {"r²SCAN+rVV10": -0.04, "r²SCAN": -0.03, "PBEsol": -0.03, "LDA": -0.04, "HSE06": -0.04, "methods_agree_on_the_sign": "too close to tell"}, "the polar phase's last filled and first empty levels, in eV": {"HSE06": [-0.02, -0.06]}}, "phases": {"polar orthorhombic (Pca2₁)": {"search": "PET-MAD relaxed 17 starts, of which 17 kept this phase, and r²SCAN+rVV10 refined 1.", "r²SCAN+rVV10": {"a_b_c_A": [5.346, 5.123, 5.026], "angles_deg": [89.9, 90.0, 90.0], "volume_per_cation_site_A3": 34.41, "by_element": {"Ca": {"coordination": 5.9, "bond_A": 2.324, "bader_charge_e": 1.59}, "Hf": {"coordination": 6.4, "bond_A": 2.135, "bader_charge_e": 2.73}, "O": {"coordination": 3.3, "bond_A": 2.14, "bader_charge_e": -1.37}}, "mean_anion_shifts_from_fluorite_A": {"tetragonal_along_a": 0.359, "polar_along_c": 0.247, "antipolar_along_c": 0.259}, "mean_stress_in_the_plane_GPa": 8.0, "rms_shift_from_the_pure_phase_A": 0.13}, "r²SCAN": {"a_b_c_A": [5.362, 5.135, 5.044], "angles_deg": [89.9, 89.9, 90.0]}, "PBEsol": {"a_b_c_A": [5.343, 5.122, 5.022], "angles_deg": [89.8, 89.9, 90.0]}, "LDA": {"a_b_c_A": [5.294, 5.08, 4.972], "angles_deg": [89.8, 90.0, 90.0]}, "gap_eV": {"r²SCAN+rVV10": 3.96, "r²SCAN": 4.06, "PBEsol": 3.57, "LDA": 3.51, "HSE06": 5.11}, "lowest_sites_found": [{"what": "anion vacancy", "bonded_sites": ["Ca", "Hf", "Hf"], "nearest_dopant_A": 2.1, "nearest_vacancy_A": 7.0}, {"what": "anion vacancy", "bonded_sites": ["Ca", "Hf", "Hf"], "nearest_dopant_A": 2.1, "nearest_vacancy_A": 7.0}]}, "monoclinic (P2₁/c)": {"search": "PET-MAD relaxed 18 starts, of which 18 kept this phase, and r²SCAN+rVV10 refined 2.", "r²SCAN+rVV10": {"a_b_c_A": [5.346, 5.123, 5.136], "angles_deg": [90.0, 99.3, 90.0], "volume_per_cation_site_A3": 34.7, "by_element": {"Ca": {"coordination": 5.8, "bond_A": 2.26, "bader_charge_e": 1.57}, "Hf": {"coordination": 6.5, "bond_A": 2.119, "bader_charge_e": 2.72}, "O": {"coordination": 3.4, "bond_A": 2.126, "bader_charge_e": -1.36}}, "mean_stress_in_the_plane_GPa": -0.2}, "r²SCAN": {"a_b_c_A": [5.362, 5.135, 5.149], "angles_deg": [90.1, 99.4, 90.0]}, "PBEsol": {"a_b_c_A": [5.343, 5.122, 5.137], "angles_deg": [90.1, 99.6, 90.0]}, "LDA": {"a_b_c_A": [5.294, 5.08, 5.094], "angles_deg": [90.1, 99.7, 90.0]}, "gap_eV": {"r²SCAN+rVV10": 3.97, "r²SCAN": 4.06, "PBEsol": 3.58, "LDA": 3.5, "HSE06": 5.12}, "last_filled_and_first_empty_levels'_shifts_from_the_polar_phase_eV": {"HSE06": [0.07, 0.08]}, "lowest_sites_found": [{"what": "anion vacancy", "bonded_sites": ["Ca", "Hf", "Hf"], "nearest_dopant_A": 2.0, "nearest_vacancy_A": 4.7}, {"what": "anion vacancy", "bonded_sites": ["Ca", "Hf", "Hf"], "nearest_dopant_A": 2.1, "nearest_vacancy_A": 4.7}]}, "antipolar orthorhombic (Pbca)": {"search": "PET-MAD relaxed 18 starts, of which 18 kept this phase, and r²SCAN+rVV10 refined 1.", "r²SCAN+rVV10": {"a_b_c_A": [5.346, 5.123, 4.929], "volume_per_cation_site_A3": 33.75, "by_element": {"Ca": {"coordination": 5.9, "bond_A": 2.328, "bader_charge_e": 1.59}, "Hf": {"coordination": 6.6, "bond_A": 2.136, "bader_charge_e": 2.72}, "O": {"coordination": 3.4, "bond_A": 2.14, "bader_charge_e": -1.37}}, "mean_stress_in_the_plane_GPa": 5.6}, "r²SCAN": {"a_b_c_A": [5.362, 5.135, 4.946]}, "PBEsol": {"a_b_c_A": [5.343, 5.122, 4.929]}, "LDA": {"a_b_c_A": [5.294, 5.08, 4.884]}, "gap_eV": {"r²SCAN+rVV10": 4.18, "r²SCAN": 4.27, "PBEsol": 3.76, "LDA": 3.71, "HSE06": 5.32}, "last_filled_and_first_empty_levels'_shifts_from_the_polar_phase_eV": {"HSE06": [-0.07, 0.14]}, "lowest_sites_found": [{"what": "anion vacancy", "bonded_sites": ["Ca", "Hf", "Hf"], "nearest_dopant_A": 2.0, "nearest_vacancy_A": 6.5}, {"what": "anion vacancy", "bonded_sites": ["Ca", "Hf", "Hf"], "nearest_dopant_A": 2.0, "nearest_vacancy_A": 6.5}]}, "tetragonal (P4₂/nmc)": {"search": "PET-MAD relaxed 17 starts, of which 17 kept this phase, and r²SCAN+rVV10 refined 1.", "r²SCAN+rVV10": {"a_b_c_A": [5.346, 5.123, 5.025], "angles_deg": [90.0, 89.3, 90.0], "volume_per_cation_site_A3": 34.4, "by_element": {"Ca": {"coordination": 6.1, "bond_A": 2.373, "bader_charge_e": 1.61}, "Hf": {"coordination": 6.3, "bond_A": 2.132, "bader_charge_e": 2.73}, "O": {"coordination": 3.2, "bond_A": 2.139, "bader_charge_e": -1.37}}, "mean_stress_in_the_plane_GPa": 7.4, "rms_shift_from_the_pure_phase_A": 0.34, "share_of_Hf_and_Zr_with_eight_bonds_of_those_that_vacancies_allow": 0.27}, "r²SCAN": {"a_b_c_A": [5.362, 5.135, 5.044], "angles_deg": [89.8, 89.4, 90.0]}, "PBEsol": {"a_b_c_A": [5.343, 5.122, 5.023], "angles_deg": [89.9, 89.3, 90.0]}, "LDA": {"a_b_c_A": [5.294, 5.08, 4.973], "angles_deg": [90.0, 89.3, 90.0]}, "gap_eV": {"r²SCAN+rVV10": 4.77, "r²SCAN": 4.82, "PBEsol": 4.25, "LDA": 4.19, "HSE06": 5.92}, "last_filled_and_first_empty_levels'_shifts_from_the_polar_phase_eV": {"HSE06": [-0.06, 0.75]}, "lowest_sites_found": [{"what": "anion vacancy", "bonded_sites": ["Ca", "Hf", "Hf", "Hf"], "nearest_dopant_A": 2.1, "nearest_vacancy_A": 3.3}, {"what": "anion vacancy", "bonded_sites": ["Ca", "Hf", "Hf", "Hf"], "nearest_dopant_A": 2.1, "nearest_vacancy_A": 3.3}]}, "best-oriented polar": {"search": "PET-MAD relaxed 18 starts, of which 18 kept this phase, and r²SCAN+rVV10 refined 2.", "r²SCAN+rVV10": {"a_b_c_A": [5.346, 5.123, 4.972], "angles_deg": [89.8, 90.1, 90.0], "volume_per_cation_site_A3": 34.04, "by_element": {"Ca": {"coordination": 5.9, "bond_A": 2.318, "bader_charge_e": 1.59}, "Hf": {"coordination": 6.5, "bond_A": 2.13, "bader_charge_e": 2.72}, "O": {"coordination": 3.3, "bond_A": 2.135, "bader_charge_e": -1.37}}, "mean_stress_in_the_plane_GPa": 4.9}, "r²SCAN": {"a_b_c_A": [5.362, 5.135, 4.989], "angles_deg": [89.8, 90.1, 90.0]}, "PBEsol": {"a_b_c_A": [5.343, 5.122, 4.971], "angles_deg": [89.8, 90.1, 90.0]}, "LDA": {"a_b_c_A": [5.294, 5.08, 4.925], "angles_deg": [89.8, 90.1, 90.0]}, "gap_eV": {"r²SCAN+rVV10": 4.02, "r²SCAN": 4.11, "PBEsol": 3.63, "LDA": 3.58, "HSE06": 5.18}, "last_filled_and_first_empty_levels'_shifts_from_the_polar_phase_eV": {"HSE06": [-0.02, 0.04]}}, "non-polar orthorhombic (Pbcn)": {"not_found": "It wasn't found without stress, so it wasn't tried as a film."}}, "r²SCAN+rVV10_structure_of_the_polar_phase": {"cell_A": [[10.692, 0.0, 0.0], [0.0, 10.246, 0.0], [0.008, 0.023, 10.052]], "fractional_positions": {"Ca": "0.0125 0.0089 0.0075; 0.2379 0.5114 0.2529", "Hf": "0.0157 0.0087 0.4983; 0.9841 0.2453 0.2497; 0.9814 0.2448 0.7519; 0.0168 0.5110 0.0070; 0.0217 0.5034 0.4958; 0.9881 0.7416 0.2506; 0.9904 0.7293 0.7308; 0.2306 0.0107 0.2549; 0.2300 0.0022 0.7478; 0.2579 0.2315 0.9802; 0.2652 0.2399 0.5024; 0.2336 0.5062 0.7520; 0.2659 0.7461 0.0023; 0.2685 0.7434 0.4979; 0.5155 0.0118 0.0020; 0.5187 0.0065 0.5022; 0.5006 0.2357 0.2600; 0.4848 0.2429 0.7492; 0.5086 0.5075 0.9976; 0.5131 0.5126 0.4971; 0.4834 0.7448 0.2510; 0.4820 0.7442 0.7500; 0.7434 0.0093 0.2455; 0.7360 0.0102 0.7485; 0.7658 0.2459 0.0009; 0.7687 0.2436 0.5013; 0.7340 0.5093 0.2538; 0.7314 0.5096 0.7509; 0.7472 0.7371 0.0079; 0.7664 0.7446 0.5003", "O": "0.1487 0.1557 0.1298; 0.1125 0.1453 0.3753; 0.1368 0.1376 0.6219; 0.1205 0.1530 0.8662; 0.0615 0.4076 0.1740; 0.1768 0.4012 0.4422; 0.0659 0.4104 0.6826; 0.1866 0.4123 0.9377; 0.1241 0.6614 0.1164; 0.1124 0.6488 0.3792; 0.1386 0.6411 0.6226; 0.1058 0.6378 0.8681; 0.0725 0.9120 0.2042; 0.1880 0.9151 0.4383; 0.0639 0.9054 0.6794; 0.1803 0.8988 0.9170; 0.3926 0.1393 0.1196; 0.3683 0.1119 0.3712; 0.3915 0.1104 0.6220; 0.3637 0.1001 0.8707; 0.4240 0.3498 0.4143; 0.3165 0.3390 0.6812; 0.4258 0.3437 0.9259; 0.3916 0.6192 0.1193; 0.3743 0.6196 0.3797; 0.3858 0.6060 0.6269; 0.3581 0.6124 0.8737; 0.3246 0.8558 0.1717; 0.4330 0.8498 0.4248; 0.3206 0.8421 0.6749; 0.4378 0.8460 0.9252; 0.6401 0.1411 0.1265; 0.6210 0.1392 0.3775; 0.6386 0.1446 0.6260; 0.6092 0.1429 0.8770; 0.5491 0.4062 0.1740; 0.6748 0.4038 0.4235; 0.5671 0.4098 0.6772; 0.6805 0.4139 0.9280; 0.6321 0.6380 0.1289; 0.6156 0.6449 0.3761; 0.6372 0.6429 0.6258; 0.6071 0.6426 0.8763; 0.5764 0.9064 0.1725; 0.6856 0.9067 0.4228; 0.5710 0.9072 0.6752; 0.6925 0.9097 0.9255; 0.8806 0.1226 0.1299; 0.8654 0.1065 0.3774; 0.8886 0.1111 0.6239; 0.8559 0.1187 0.8698; 0.8104 0.3477 0.1781; 0.9273 0.3447 0.4251; 0.8153 0.3464 0.6755; 0.9272 0.3537 0.9233; 0.8783 0.6080 0.1215; 0.8612 0.6102 0.3717; 0.8868 0.6028 0.6205; 0.8598 0.6457 0.8712; 0.8319 0.8518 0.1550; 0.9316 0.8410 0.4307; 0.8228 0.8446 0.6799"}}, "notes_on_the_results": {"doubts": ["The cell that is listed as tetragonal is so only on average. It has distorted with the cell's own period, and only 27% of the Hf and Zr that could have eight bonds keep them. An undistorted tetragonal phase would lie higher."]}, "run_times": ["one phase's search with PET-MAD, and its r²SCAN+rVV10 relaxations in our DFT code, 5 runs (94 atoms): 1,249 to 2,254 s each on 4 vCPUs (AMD EPYC).", "one phase's search with PET-MAD, and its r²SCAN+rVV10 relaxations in our DFT code, 5 runs (94 atoms): 1,727 to 3,392 s each on 8 vCPUs (AMD EPYC).", "tighter r²SCAN+rVV10 relaxations of the phases in our DFT code, 6 runs (94 atoms): 59 to 148 s each on 8 vCPUs (AMD EPYC 9755, Intel Xeon).", "one phase's r²SCAN+rVV10 relaxations in our DFT code as a clamped film, with starts and steps from PET-MAD, 5 runs (94 atoms): 177 to 393 s each on 8 vCPUs (AMD EPYC 9755, Intel Xeon).", "r²SCAN+rVV10 single points in our DFT code, with a search for lower electronic states and Bader charges (94 atoms): 2,334 s on 8 vCPUs (AMD EPYC 9755).", "the phases, bands and saddle relaxed again in r²SCAN, in our DFT code, with steps from PET-MAD (94 atoms): 1,907 s on 8 vCPUs (AMD EPYC 9755).", "tighter r²SCAN relaxations of the phases in our DFT code (94 atoms): 441 s on 8 vCPUs (AMD EPYC 9755).", "r²SCAN single points in our DFT code, with a search for lower electronic states (94 atoms): 658 s on 8 vCPUs (AMD EPYC 9755).", "the phases, bands and saddle relaxed again in PBEsol, in our DFT code, with steps from PET-MAD (94 atoms): 2,519 s on 8 vCPUs (AMD EPYC 9755).", "tighter PBEsol relaxations of the phases in our DFT code (94 atoms): 347 s on 8 vCPUs (AMD EPYC 9755).", "PBEsol single points in our DFT code, with a search for lower electronic states (94 atoms): 322 s on 8 vCPUs (AMD EPYC 9755).", "the phases, bands and saddle relaxed again in LDA, in our DFT code, with steps from PET-MAD (94 atoms): 2,676 s on 8 vCPUs (AMD EPYC 9755).", "tighter LDA relaxations of the phases in our DFT code (94 atoms): 279 s on 8 vCPUs (AMD EPYC 9755).", "LDA single points in our DFT code, with a search for lower electronic states (94 atoms): 244 s on 8 vCPUs (AMD EPYC 9755).", "HSE06 single points in our DFT code, with a search for lower electronic states, 2 runs (94 atoms): 14 to 81 s each on one H100."]}